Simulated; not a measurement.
{"formula": "Zn2(O2)F4", "space_group": "Cm", "property": "effective masses", "method": {"name": "r²SCAN+rVV10 without spin–orbit coupling or phonons, as the bare bands' conductivity masses, averaged over each edge's carriers at 300 K", "program": "The DFT code and BoltzTraP2 26.3.1"}, "notes": ["The layers lie in the ab plane.", "A carrier's mass is the harmonic mean over directions.", "The distance to the next band is the least at one k-point, among the states within 0.1 eV of the edge.", "The masses are averaged over magnetic domains.", "The moments are held in their order, which a real crystal may have lost at 300 K. Another order, even of nearly the same energy, can halve or double a heavy mass.", "Values are capped at 50 mₑ. A heavier mass is only rough, and the interpolation's noise can make it far too light.", "The remaining notes are on the crystal's structure and ground state.", "Where the moments lie on non-metals, the gap in r²SCAN+rVV10 can be far narrower than a hybrid functional's.", "r²SCAN+rVV10 can choose the wrong magnetic order, or give one to a crystal that really has none."], "caution": "Some of these results are doubtful; see the notes after them.", "structure": {"cell": {"a": 5.417, "b": 3.119, "c": 11.936, "beta": 90.59}, "sites": [["Zn", "2a", 0, 0, 0], ["Zn", "2a", 0.3263, 0, 0.6624], ["O", "2a", 0.015, 0, 0.2825], ["O", "2a", 0.9763, 0, 0.3813], ["F", "2a", 0.3315, 0, 0.9204], ["F", "2a", 0.6578, 0, 0.582], ["F", "2a", 0.6686, 0, 0.0804], ["F", "2a", 0.9948, 0, 0.742]], "relaxed_in": "r²SCAN+rVV10", "starting_structure": "a calculated one from the Alexandria database"}, "values": {"electron_mass_mₑ": 6.6, "electron_masses_by_direction_mₑ": {"along a": 3.2, "along b": 7.2, "along c": "over 50"}, "electron_mass_within_layers_mₑ": 4.4, "electron_density_of_states_mass_mₑ": 7.3, "effective_density_of_conduction_states_at_300_K_per_cm3": 4.9e+20, "distance_to_the_next_conduction_band_of_its_spin_eV": 0.29, "hole_mass_mₑ": 11, "hole_masses_by_direction_mₑ": {"along a": 5.0, "along b": 15, "along c": "over 50"}, "hole_mass_within_layers_mₑ": 7.5, "hole_density_of_states_mass_mₑ": 13, "effective_density_of_valence_states_at_300_K_per_cm3": 1.2e+21, "distance_to_the_next_valence_band_of_its_spin_eV": 0.14}, "ground_state": {"method": "r²SCAN+rVV10", "program": "dft", "energy_above_hull_meV_per_atom": 71, "magnetic_order": "antiferromagnetic"}, "notes_on_the_results": {"notes": ["Electrons: 3.17 mₑ along a, 7.20 along b and over 100000 along c, with a harmonic mean of 6.60. Within the layers the mass runs from 3.17 mₑ along a to 7.20 along b, with a harmonic mean of 4.40. Their density-of-states mass, with all bands and valleys, is 7.28 mₑ. At the edge's own wavevector, the next band of its spin lies 0.39 eV higher. Among the states within 0.1 eV of the edge, that vertical distance falls to about 0.29 eV.", "Holes: 5.00 mₑ along a, 14.9 along b and over 33000 along c, with a harmonic mean of 11.2. Within the layers the mass runs from 5.00 mₑ along a to 14.9 along b, with a harmonic mean of 7.48. Their density-of-states mass, with all bands and valleys, is 13.1 mₑ. At the edge's own wavevector, the next band of its spin lies 0.25 eV lower. Among the states within 0.1 eV of the edge, that vertical distance falls to about 0.14 eV.", "The gap of these bands, 2.76 eV, is well under HSE06's, 4.64, so their edges may be other states than the real ones, or have other shapes.", "The magnetic cell is twice as large as the crystal's primitive cell. That folds the bands, so the next band can be the same one, brought from another wavevector.", "The remaining notes are on the crystal's structure and ground state.", "In its magnetic order, a distortion strains the crystal by up to 0.4% and shifts atoms by up to 0.09 Å, which is averaged out in the structure that is given."], "on_the_method": {"known_error": "We have no test on magnets or on bands as narrow as its electrons' and holes', whose masses depend strongly on the functional, and whose real carriers often hop as small polarons."}}, "run_times": {"this_property": ["r²SCAN+rVV10 single point with band energies, 5 runs (16 atoms, 192 k-points, spin-polarised): from 18 s (bands at 1 k-point) to 60 s (bands at 320 k-points) on 16 vCPUs (AMD EPYC), summing to 3.6 min.", "BoltzTraP2, band interpolation and Boltzmann transport (16 atoms, 8 bands, 399 irreducible k-points): 4 s on 4 vCPUs (AMD EPYC).", "Together these used 58 vCPU-minutes."]}}